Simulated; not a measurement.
{"formula": "TlY2AgS4", "space_group": "Cmcm", "property": "electric field gradients and quadrupole couplings", "method": {"name": "r²SCAN", "program": "dft", "known_error": "In our tests on 74 crystals, 83 quadrupole couplings of various elements lay typically 10% from the measured ones, and within 25% four times in five, though small ones can be far off."}, "notes": ["The gradients are for atoms at rest. Vzz is the tensor's principal value of largest size. A coupling is the size of eQVzz/h, for the isotope's tabulated quadrupole moment Q (Stone, IAEA, INDC(NDS)-0833, 2021). A site's number counts its element's sites in the structure's order.", "Spin–orbit coupling is left out, which can move the gradients at and beside Tl. In our tests it moved some heavy elements' by next to nothing, and Bi's in Bi₂Se₃ by over half.", "We haven't compared a gradient at Tl with measurement, so the known error doesn't cover it.", "The remaining notes are on the crystal's structure and ground state.", "r²SCAN puts Cu's and Ag's filled d levels too high, so such a compound's gap is typically 0.6 to 1.1 eV too narrow, and can close."], "caution": "Some of these results are doubtful; see the notes after them.", "structure": {"cell": {"a": 4.03, "b": 13.416, "c": 14.324}, "sites": [["Tl", "4c", 0, 0.1132, 0.25], ["Ag", "4c", 0, 0.8282, 0.25], ["Y", "8f", 0, 0.3682, 0.0652], ["S", "4a", 0, 0, 0], ["S", "4c", 0, 0.4406, 0.25], ["S", "8f", 0, 0.2642, 0.5997]], "relaxed_in": "r²SCAN", "starting_structure": "a calculated one from the Alexandria database"}, "values": {"sites": {"Tl": {"Vzz_1e21_V_per_m2": 10.4, "asymmetry": 0.31}, "Ag": {"Vzz_1e21_V_per_m2": -1.66, "asymmetry": 0.01}, "Y": {"Vzz_1e21_V_per_m2": 1.65, "asymmetry": 0.89}, "S1": {"Vzz_1e21_V_per_m2": -2.77, "asymmetry": 0.82, "Vzz_axis": "at 83° to its shortest bond (to Y)", "isotope": "33S", "quadrupole_coupling_size_MHz": 4.65, "highest_NQR_line_MHz": 2.57}, "S2": {"Vzz_1e21_V_per_m2": -3.7, "asymmetry": 0.5, "Vzz_axis": "along c", "isotope": "33S", "quadrupole_coupling_size_MHz": 6.21, "highest_NQR_line_MHz": 3.23}, "S3": {"Vzz_1e21_V_per_m2": 3.92, "asymmetry": 0.24, "Vzz_axis": "along its bonds to Ag and Y", "isotope": "33S", "quadrupole_coupling_size_MHz": 6.57, "highest_NQR_line_MHz": 3.32}}}, "ground_state": {"method": "r²SCAN", "program": "dft", "energy_above_hull_meV_per_atom": 33, "magnetic_order": "none"}, "notes_on_the_results": {"notes": ["By Löwdin's projections, S1's p orbital along the axis of Vzz holds 1.68 electrons, and the two across it 1.61 each on average; S2's p orbital along the axis of Vzz holds 1.66 electrons, and the two across it 1.59 each on average; S3's p orbital along the axis of Vzz holds 1.58 electrons, and the two across it 1.62 each on average. These counts move charge from anions to cations, so they compare only between sites with like neighbours, and to about 0.03 electron. In our tests an imbalance of under 0.2 electron followed the gradient poorly.", "Where the asymmetry is near 1, Vzz's sign and axis say little."]}, "run_times": {"this_property": ["r²SCAN single point with electric field gradients (16 atoms, 96 k-points): 48 s on 4 vCPUs (Intel Xeon).", "r²SCAN single point (16 atoms, 96 k-points): 57 s on 4 vCPUs (Intel Xeon).", "Together these used 7.0 vCPU-minutes."]}}